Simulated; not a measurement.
{"formula": "Bi2ScS4Br", "space_group": "C2/m", "property": "refractive index and optical absorption", "method": {"name": "r²SCAN with spin–orbit coupling, by independent particles, with the shift that would give HSE06's gap without the coupling, and without excitons, local fields or phonons", "program": "dft", "known_error": "In our tests it missed 15 measured gaps of compounds of Tl, Pb or Bi by 0.4 eV on average, mostly too low, and eight refractive indices were 4% too high."}, "notes": ["Each transition is smeared by 0.1 eV, which limits how well an onset is placed.", "Local fields would lower the index and the absorption most for light polarised perpendicular to its layers. In our tests on four layered semiconductors, that index less the one within the layers was 0.2 to 0.6 too high, so a large birefringence may be half the real one, and a small one many times too small or of the wrong sign.", "The remaining notes are on the crystal's structure and ground state.", "Without spin–orbit coupling, the gap in r²SCAN+rVV10 of a compound of Pb, Bi or Po can be far wider than the real one, as it is in PbTe and Bi₂Te₃.", "With spin–orbit coupling a gap in r²SCAN+rVV10 is usually too narrow, so it needn't be nearer the real one than the gap without."], "caution": "Some of these results are doubtful; see the notes after them.", "structure": {"cell": {"a": 12.499, "b": 3.859, "c": 8.808, "beta": 115.72}, "sites": [["Bi", "4i", 0.2134, 0, 0.7383], ["Sc", "2a", 0, 0, 0], ["S", "4i", 0.1585, 0, 0.3097], ["S", "4i", 0.3819, 0, 0.0575], ["Br", "2d", 0, 0.5, 0.5]], "relaxed_in": "r²SCAN+rVV10", "starting_structure": "a calculated one, made by putting other elements into a structure from the Materials Project or the Crystallography Open Database and relaxing it with the learned potential PET-OMat"}, "values": {"refractive_index_at_long_wavelengths": 3.04, "electronic_permittivity": 9.25, "refractive_index_at_589_nm": 3.61, "refractive_index_at_589_nm_by_polarisation": {"at 12° from c": 3.39, "at 38° from a": 3.65, "along b": 3.78}, "birefringence_at_long_wavelengths": 0.246, "birefringence_at_589_nm": 0.39, "abbe_number": null, "onset_of_direct_absorption_at_1_per_μm_eV": 2.14, "onset_above_band_gap_eV": 0.16, "onset_of_direct_absorption_at_10_per_μm_eV": 2.47, "direct_absorption_at_589_nm_per_μm": 0.77, "efficiency_of_an_ideal_solar_cell_0.5_μm_thick_by_direct_absorption_percent": 19.0}, "ground_state": {"method": "r²SCAN+rVV10", "program": "dft", "energy_above_hull_meV_per_atom": 1, "magnetic_order": "none"}, "notes_on_the_results": {"notes": ["Every transition is moved up by 0.37 eV, which without the coupling would make the least direct gap 2.63 eV, as in HSE06. The coupling narrows r²SCAN's least direct gap by 0.61 eV, to 1.65 eV, which the shift makes 2.02 eV. It narrows r²SCAN's band gap by 0.57 eV, and the same change turns the 2.55 eV in HSE06 into 1.98 eV.", "Some polarisation reaches 1 per μm at 2.10 eV, and at 2.20 eV all of them do, a spread of 0.11 eV. The first polarisation lies at 11° from a and the last at 41° from c, 85° apart.", "Up to 9 eV, the mean ε₂, smoothed by 0.1 eV, has a peak of 13 at 4.4 eV.", "Light of 589 nm lies above the direct gap, so the index there is the real part of a complex one, which we haven't tested and which can change fast with the wavelength. The mean index rises by 0.5103 from 656 to 486 nm, for an Abbe number of 5.1, which doesn't count, since the crystal absorbs at or near those wavelengths.", "Sunlight (AM1.5G) offers 15.0 mA/cm² above the band gap of 1.98 eV, of which a film 500 nm thick on a mirror, with no reflection at its front, absorbs 12.3. With only the radiative loss of a perfect absorber with that gap, a film's efficiency would be 19.0%.", "Without the coupling, by the same functional and shift, absorption would reach 1 per μm at 2.73 eV, which is 0.18 eV above its band gap of 2.55 eV; the spread between polarisations would be 0.35 eV; the index at 589 nm would be 3.26; a film's efficiency would be 8.1%."]}, "run_times": {"this_property": ["r²SCAN single point, 2 runs (8 atoms): 10 s (54 k-points) and 29 s (240 k-points) on 4 vCPUs (Intel Xeon).", "r²SCAN single point with band energies, 2 runs (8 atoms, 54 k-points): 16 s (bands at 10 k-points) and 22 s (bands at 105 k-points) on 4 vCPUs (Intel Xeon).", "HSE06 single point with band energies (8 atoms, 54 k-points, bands at 5 k-points): 18 s on 16 vCPUs (Intel Xeon).", "r²SCAN+SOC single point with band energies (8 atoms, 54 k-points, with a search for the band edges over many further k-points): 11 s on 16 vCPUs (Intel Xeon).", "r²SCAN+SOC single point with independent-particle optics (8 atoms, 108 k-points, 2,916-point k-mesh for the optics, 154 bands): 13 min on 16 vCPUs (Intel Xeon).", "r²SCAN single point with independent-particle optics (8 atoms, 108 k-points, 2,916-point k-mesh for the optics, 77 bands): 2.1 min on 16 vCPUs (Intel Xeon).", "r²SCAN single point with independent-particle optics (8 atoms, 108 k-points, 77 bands, k·p interpolation between the k-points): 72 s on 4 vCPUs (Intel Xeon).", "Together these used 4.3 vCPU-hours."]}}